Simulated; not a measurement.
{"material": "amorphous SiO₂/largely crystalline HfO₂ with an oxide layer of 75% Bi and 25% La", "family": "dipole layers between amorphous silica and largely crystalline hafnia", "design": {"dopant": "La", "codopant": "Bi", "share": 75}, "added_cations_1e14_per_cm2": {"Bi": 5.44, "La": 1.81}, "method": "Learned potentials made this structure. NEP89 quenched the two films, and PET-MAD relaxed them, and then, with every mass set to 25 u, melted the middle of the stack at 5000 K, held it at 3200 K for 4.5 ps, cooled it to 1400 K in 9 ps and then to 100 K, and relaxed it. r²SCAN at 500 eV (PAW, Γ point, dipole correction) then relaxed it for up to 12 steps, towards 0.12 eV/Å. Atoms tagged 0 stayed where the potentials put them, and those tagged 2 moved as one body. The undoped stacks' and crystalline oxides' values were calculated beforehand in the DFT code, with the same PAW files. A threshold shift is the vacuum step of a blank, which is the same stack with a layer of HfO₂, less this stack's.", "check_against_measurements": "This method missed its check: for six elements, differences between mean shifts were 0.32 V off, where 0.25 was allowed and predicting no change gives 0.44. That supports a large change's direction, and not its size. The other quantities are unchecked. No measured shift was compared for Bi.", "limits": "There is no silicon channel, gate metal or fixed charge, and the layer was put at the interface by hand. The potentials have no explicit long-range electrostatics. PET-MAD's energies favour large dipoles more than r²SCAN's do, so it probably exaggerates differences between layers. The slab's free faces can set its gap. The melt's height is fixed by an assumed volume for each oxide, which the added thickness mostly repeats.", "note": "This is one small glass. Its step scatters from glass to glass by 0.6 to 1.2 V, depending on the layer, so only the mean of many is a prediction. A state's shares are as the DFT code divides it among the atoms, and another division would give other shares.", "zero_of_the_shifts": "The blank only adds HfO₂ to HfO₂, which should shift nothing, yet its vacuum step lies 0.26 ± 0.05 V from that of the stack with no layer, for an unknown cause. So the zero of these shifts is unsure by about that much, and those from the blank were mostly more negative than the measured ones.", "threshold_shift_of_all_cells_V": {"mean": -0.705, "standard_error": 0.06, "cells": 126, "mean_from_the_stack_with_no_layer": -0.448}, "r2SCAN": {"vacuum_step_hafnia_less_silica_eV": -1.566, "slab_gap_eV": 3.102, "highest_filled_state_shares": {"Si": 0.04, "O": 0.82, "Hf": 0.0, "Bi": 0.14, "La": 0.0}, "lowest_empty_state_shares": {"Si": 0.02, "O": 0.42, "Hf": 0.02, "Bi": 0.54, "La": 0.01}, "threshold_shift_V": -0.05, "largest_force_left_eV_per_angstrom": 0.266, "dopants": {"Bi": {"effective_coordination_number": 3.62, "oxygen_bond_angstrom": 2.184, "share_of_its_oxygens_on_Si": 0.63, "share_of_its_oxygens_on_Hf": 0.32}, "La": {"effective_coordination_number": 6.24, "oxygen_bond_angstrom": 2.433, "share_of_its_oxygens_on_Si": 0.33, "share_of_its_oxygens_on_Hf": 0.75}}, "Si_O_Si_bridges": 40, "oxygens_on_one_Si": 16, "O_O_bonds": 0}, "structure_from_the_learned_potentials": {"cell_angstrom": [10.5, 10.5, 30.0], "elements": "Si O Si O O O O O O Si O O O O Si Si O Si O Si O O O O Si O Si Si O O Si O O Si Si Si O O O Si O Si O O O Si Si Si Si O O O O O O O O O O O Si Si O O Si O O Si O O O O Hf O O O O O O O O O O O Hf Hf Hf O Hf O O O O O Hf Hf O O Hf O Hf O O O Hf O O O O Hf Hf O O Hf O O O O Hf Hf O O Hf Hf O O Hf O O Hf O O O Hf Hf O O O Hf O Hf O Hf O Bi Bi O La O O Bi O O O O O Bi O O La Bi O Bi O", "tags": "11101010110010101110000110000110000010011010110111100110111000100001110011112122211211121222111221212222121122212221211121121112211112211221222211111111111111111111", "positions_angstrom": [[3.0, 10.391, 12.934], [10.414, 0.848, 10.363], [3.638, 2.35, 14.337], [9.895, 1.526, 6.359], [9.792, 3.136, 12.106], [2.95, 8.216, 5.637], [3.59, 0.716, 14.252], [3.954, 6.67, 9.062], [4.011, 4.269, 17.249], [3.019, 2.958, 17.07], [7.539, 0.433, 5.59], [5.524, 9.154, 5.562], [1.285, 7.385, 12.088], [8.316, 4.594, 8.002], [6.645, 9.164, 11.106], [4.426, 3.384, 8.885], [3.237, 2.973, 12.869], [7.225, 4.539, 9.188], [4.473, 2.965, 10.464], [0.412, 2.685, 6.902], [1.203, 8.597, 7.548], [1.874, 0.763, 8.526], [1.94, 2.366, 6.486], [6.993, 5.927, 9.996], [6.979, 6.302, 11.58], [10.326, 4.081, 6.337], [7.068, 9.426, 6.032], [8.041, 10.284, 8.632], [0.317, 2.795, 8.531], [5.34, 8.694, 10.257], [3.338, 2.27, 11.385], [9.375, 7.399, 7.582], [2.1, 6.208, 7.131], [9.219, 7.242, 5.965], [4.06, 9.236, 6.291], [2.875, 1.327, 7.336], [3.975, 1.658, 17.231], [3.12, 4.274, 8.556], [8.546, 5.795, 5.64], [8.25, 3.598, 11.851], [1.408, 0.216, 12.906], [1.636, 7.568, 6.358], [7.508, 7.855, 11.594], [5.764, 4.244, 8.531], [7.769, 3.476, 10.295], [6.065, 7.384, 17.393], [8.265, 1.59, 6.467], [4.093, 8.261, 9.321], [1.437, 7.577, 10.515], [3.658, 0.702, 11.647], [7.608, 10.096, 10.168], [0.289, 7.352, 5.432], [3.415, 0.221, 6.292], [7.339, 2.533, 12.687], [2.681, 8.573, 10.097], [9.588, 9.929, 8.296], [5.546, 6.32, 12.338], [5.992, 3.626, 19.066], [6.282, 9.99, 12.444], [7.849, 1.303, 8.046], [10.303, 8.498, 8.346], [2.657, 5.803, 8.606], [1.586, 6.104, 9.783], [7.112, 9.356, 7.664], [8.732, 4.411, 6.458], [4.313, 8.902, 7.843], [8.168, 8.371, 5.431], [0.987, 1.708, 9.527], [1.921, 2.462, 10.631], [0.053, 8.167, 9.903], [4.19, 2.051, 7.982], [7.878, 3.098, 5.966], [7.732, 10.009, 19.315], [9.25, 0.87, 18.918], [0.726, 6.025, 20.868], [7.973, 1.349, 16.195], [0.694, 4.312, 24.568], [3.943, 3.283, 20.366], [4.196, 4.313, 24.569], [0.695, 9.562, 24.569], [9.447, 1.903, 22.559], [4.262, 0.847, 20.924], [4.587, 7.819, 16.867], [7.695, 9.56, 24.568], [9.69, 1.924, 17.007], [4.304, 4.843, 19.21], [5.932, 7.456, 20.479], [4.197, 9.561, 24.569], [2.374, 7.452, 20.343], [5.946, 9.878, 22.749], [5.944, 1.905, 22.56], [9.447, 9.878, 22.748], [9.336, 8.798, 18.86], [7.642, 8.588, 20.776], [0.67, 4.753, 19.17], [2.445, 8.411, 24.14], [4.192, 7.121, 24.506], [0.79, 3.274, 20.628], [9.446, 3.161, 24.142], [1.905, 3.11, 18.254], [4.196, 5.746, 23.039], [7.698, 4.312, 24.569], [7.698, 7.119, 24.509], [4.197, 1.871, 24.516], [9.457, 7.456, 20.454], [2.445, 4.63, 22.75], [4.158, 8.465, 20.181], [10.074, 3.325, 15.685], [9.446, 4.625, 22.746], [5.946, 3.161, 24.142], [9.446, 8.41, 24.14], [7.645, 0.752, 20.947], [0.696, 7.119, 24.513], [4.197, 0.499, 23.043], [2.44, 7.157, 22.555], [4.338, 6.025, 20.9], [0.696, 1.87, 24.515], [0.571, 0.722, 20.859], [7.823, 4.679, 19.212], [0.594, 9.983, 18.894], [2.448, 1.908, 22.561], [6.202, 0.874, 18.802], [9.527, 2.158, 20.492], [2.446, 3.163, 24.144], [1.944, 8.454, 18.341], [2.503, 5.857, 18.996], [2.406, 1.932, 20.437], [5.947, 4.628, 22.751], [5.947, 7.154, 22.557], [5.901, 2.057, 20.463], [7.549, 6.028, 20.847], [9.582, 3.38, 18.724], [7.811, 3.257, 20.657], [7.697, 0.496, 23.042], [0.695, 5.748, 23.039], [3.353, 6.307, 14.388], [0.684, 6.558, 14.87], [7.696, 1.869, 24.511], [0.697, 0.498, 23.042], [7.142, 7.03, 16.326], [7.698, 5.745, 23.04], [9.449, 7.154, 22.557], [5.946, 8.411, 24.139], [2.447, 9.882, 22.752], [6.676, 1.039, 13.899], [9.315, 5.284, 15.881], [7.757, 4.351, 17.201], [4.116, 9.913, 18.209], [0.557, 5.454, 17.219], [0.434, 0.408, 17.074], [10.055, 0.994, 12.351], [2.345, 0.487, 19.104], [7.977, 5.174, 12.291], [5.223, 2.615, 14.636], [3.485, 8.883, 13.077], [2.633, 2.981, 15.455], [2.13, 6.779, 16.57], [5.918, 6.221, 18.691], [0.711, 8.555, 20.592], [6.172, 2.677, 16.89], [1.651, 5.704, 13.257], [6.374, 8.631, 18.51], [4.939, 7.591, 13.961], [9.426, 5.952, 19.113]]}, "structure_after_r2SCAN": {"cell_angstrom": [10.5, 10.5, 30.0], "elements": "Si O Si O O O O O O Si O O O O Si Si O Si O Si O O O O Si O Si Si O O Si O O Si Si Si O O O Si O Si O O O Si Si Si Si O O O O O O O O O O O Si Si O O Si O O Si O O O O Hf O O O O O O O O O O O Hf Hf Hf O Hf O O O O O Hf Hf O O Hf O Hf O O O Hf O O O O Hf Hf O O Hf O O O O Hf Hf O O Hf Hf O O Hf O O Hf O O O Hf Hf O O O Hf O Hf O Hf O Bi Bi O La O O Bi O O O O O Bi O O La Bi O Bi O", "tags": "11101010110010101110000110000110000010011010110111100110111000100001110011112122211211121222111221212222121122212221211121121112211112211221222211111111111111111111", "positions_angstrom": [[2.684, 10.666, 13.193], [10.347, 0.832, 10.295], [3.191, 2.772, 14.305], [9.895, 1.526, 6.359], [9.64, 3.01, 12.137], [2.95, 8.216, 5.637], [2.94, 1.182, 14.496], [3.954, 6.67, 9.062], [3.148, 5.327, 16.948], [2.368, 3.848, 16.846], [7.539, 0.433, 5.59], [5.524, 9.154, 5.562], [1.418, 7.513, 12.051], [8.316, 4.594, 8.002], [6.654, 9.18, 11.144], [4.426, 3.384, 8.885], [2.964, 3.257, 12.758], [7.223, 4.543, 9.191], [4.432, 2.958, 10.472], [0.412, 2.685, 6.902], [1.203, 8.597, 7.548], [1.874, 0.763, 8.526], [1.94, 2.366, 6.486], [7.022, 5.939, 9.987], [6.952, 6.295, 11.577], [10.326, 4.081, 6.337], [7.068, 9.426, 6.032], [8.041, 10.284, 8.632], [0.317, 2.795, 8.531], [5.343, 8.707, 10.284], [3.248, 2.367, 11.406], [9.375, 7.399, 7.582], [2.1, 6.208, 7.131], [9.219, 7.242, 5.965], [4.06, 9.236, 6.291], [2.875, 1.327, 7.336], [3.432, 2.69, 17.182], [3.12, 4.274, 8.556], [8.546, 5.795, 5.64], [8.144, 3.599, 11.893], [1.118, 0.321, 12.851], [1.636, 7.568, 6.358], [7.483, 7.848, 11.625], [5.764, 4.244, 8.531], [7.691, 3.475, 10.326], [5.267, 8.256, 17.175], [8.265, 1.59, 6.467], [4.123, 8.262, 9.314], [1.474, 7.647, 10.471], [3.59, 0.886, 11.983], [7.622, 10.087, 10.174], [0.289, 7.352, 5.432], [3.415, 0.221, 6.292], [7.155, 2.623, 12.758], [2.708, 8.632, 10.042], [9.588, 9.929, 8.296], [5.526, 6.256, 12.318], [5.308, 4.512, 18.791], [6.334, 10.028, 12.474], [7.849, 1.303, 8.046], [10.303, 8.498, 8.346], [2.657, 5.803, 8.606], [1.596, 6.144, 9.784], [7.112, 9.356, 7.664], [8.732, 4.411, 6.458], [4.313, 8.902, 7.843], [8.168, 8.371, 5.431], [0.949, 1.681, 9.51], [1.879, 2.443, 10.588], [0.059, 8.19, 9.902], [4.19, 2.051, 7.982], [7.878, 3.098, 5.966], [7.077, 10.861, 19.08], [8.595, 1.722, 18.699], [0.025, 6.894, 20.626], [7.377, 1.967, 15.942], [0.014, 5.185, 24.334], [3.27, 4.164, 20.125], [3.516, 5.185, 24.334], [0.015, 10.434, 24.334], [8.767, 2.776, 22.325], [3.594, 1.718, 20.66], [3.743, 8.647, 16.825], [7.016, 10.433, 24.334], [9.09, 2.608, 16.799], [3.634, 5.728, 18.998], [5.287, 8.31, 20.268], [3.517, 10.434, 24.334], [1.706, 8.329, 20.113], [5.266, 10.751, 22.514], [5.264, 2.778, 22.325], [8.767, 10.75, 22.514], [8.683, 9.651, 18.659], [6.957, 9.452, 20.538], [-0.004, 5.63, 18.902], [1.765, 9.283, 23.905], [3.512, 7.993, 24.272], [0.12, 4.145, 20.377], [8.767, 4.034, 23.907], [1.194, 3.964, 17.958], [3.516, 6.618, 22.804], [7.018, 5.184, 24.335], [7.018, 7.992, 24.275], [3.517, 2.744, 24.281], [8.784, 8.291, 20.224], [1.766, 5.503, 22.516], [3.549, 9.329, 20.021], [9.524, 3.968, 15.454], [8.767, 5.498, 22.512], [5.266, 4.033, 23.908], [8.767, 9.283, 23.905], [6.973, 1.611, 20.712], [0.016, 7.992, 24.278], [3.518, 1.372, 22.809], [1.76, 8.029, 22.32], [3.695, 6.866, 20.663], [0.017, 2.743, 24.28], [-0.093, 1.585, 20.64], [7.186, 5.529, 18.91], [-0.031, 10.79, 18.77], [1.768, 2.781, 22.326], [5.586, 1.75, 18.557], [8.857, 3.029, 20.257], [1.766, 4.035, 23.909], [1.382, 9.384, 18.345], [1.83, 6.703, 18.809], [1.733, 2.827, 20.214], [5.267, 5.501, 22.516], [5.267, 8.027, 22.322], [5.235, 2.931, 20.205], [6.892, 6.876, 20.593], [8.916, 4.221, 18.474], [7.132, 4.113, 20.377], [7.017, 1.368, 22.807], [0.016, 6.62, 22.804], [3.151, 6.491, 14.348], [0.414, 6.527, 14.491], [7.016, 2.742, 24.276], [0.018, 1.371, 22.808], [6.111, 7.881, 15.891], [7.018, 6.618, 22.805], [8.769, 8.026, 22.322], [5.266, 9.284, 23.904], [1.767, 10.755, 22.517], [6.244, 1.256, 13.949], [8.948, 5.936, 15.488], [7.133, 5.214, 16.902], [3.417, 10.797, 18.07], [-0.042, 6.27, 16.951], [-0.212, 1.114, 16.856], [9.732, 0.865, 12.222], [1.638, 1.451, 18.83], [7.985, 5.194, 12.305], [4.786, 2.972, 14.544], [3.249, 9.24, 13.575], [2.147, 3.664, 15.205], [1.806, 7.234, 16.107], [5.258, 7.093, 18.432], [0.007, 9.411, 20.453], [5.654, 3.485, 16.654], [1.608, 5.707, 13.032], [5.748, 9.506, 18.177], [4.839, 7.76, 13.849], [8.763, 6.819, 18.836]]}, "run_times": ["melt and quench of 2 cells with the learned potential PET-MAD, 64 runs (164 atoms): 2,636 to 8,797 s each on 4 vCPUs (AMD EPYC, Intel Xeon).", "r²SCAN relaxation, 127 runs (164 atoms): 116 to 1,249 s each on 16 vCPUs (AMD EPYC, Intel Xeon).", "HSE06 single point, 4 runs (164 atoms): 659 to 1,110 s each on 16 vCPUs (Intel Xeon)."]}